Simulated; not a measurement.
{"defect": "a dangling bond on As, backed by three Ga", "passivant": "O in place of the As", "place": "1.1 Å into the GaAs from interface 2, the lower (110) face of GaAs under HfO₂", "stack": "HfO₂ on GaAs(110)", "series": ["one dangling bond's passivants (at H110, a dangling bond on As, backed by three Ga) in a stack of HfO₂ on GaAs(110), by the passivant"], "model": "The clean cell has 217 atoms and is 11.3 × 12.0 Å in the plane. It repeats 16 Å of GaAs and 11 Å of amorphous HfO₂, with no vacuum. The cell is a periodic stack of 16 Å of GaAs(110), at its own r²SCAN lattice in the plane, and 11 Å of amorphous HfO₂, of about 9.7 g/cm³. The channel's two faces have 10 As–Hf, 10 Ga–O, 2 Ga–H and 2 As–H bonds. The film has just enough oxygen to close every shell. The learned potentials NEP89 and PET-MAD melted the film and cooled it over about 160 ps, with restraints that kept the faces' chosen bonds, the layers and a small dipole, and kept it from crystallising. It was chosen from several such quenches for a clean gap and a weak field in the channel, in r²SCAN. r²SCAN made and undid 12 defects in it, to let it settle, and relaxed its atoms and its period. A real interface has many local structures, and this is only one model. Its faces' As was allowed to bond to the film's metal but not to O, which sets a large dipole. One As atom there is threefold. In HSE06 the film's bands, and probably its defects' levels with them, lie 1.1 eV lower against the channel than on a cation-terminated (001) face, and the barrier for electrons is 1.0 eV in place of 2.1.", "method": "Plane-wave PAW DFT in our DFT code, with waves that fade out about a cutoff of 510 eV and end at 561, the one k-point (¼, ¼, ¼) and 0.01 eV of Gaussian smearing. The meta-GGA r²SCAN and the screened hybrid HSE06 each relaxed all the atoms, at a fixed lattice. The learned potential PET-MAD, which knows no charge, relaxed 10 starts of the bare defect and 28 with the passivant, and proposed their forms. Rough neutral single points, and then the relaxed states' orbitals, suggested which charges could be stable with the Fermi level between about -1.6 and 2.4 eV on HSE06's scale below. No charge past ±4 was tried, nor past ±2 in a cell that differs from the clean one only by an O atom or an added H. r²SCAN relaxed the likeliest forms, and any that were built by rule, with the charge +1, 0 or −1 when bare and +1, 0, −1 or −2 with the passivant. HSE06 relaxed the lowest of them, and further starts. Each charge's lowest state was then solved again with a free spin and a search for lower electronic states. A charge counts only if it stays at the defect, and its periodic images are removed by this study's own solution of Komsa and Pasquarello's model for layered dielectrics. The single points are only of the charges that HSE06 holds. So small a cell can't show a shallow level. A layer's band edges are calculated apart, in the same functional on a k-mesh, and lined up by the potential at its inner atoms. They are the bulk material's, and lack a thin layer's confinement, though a monolayer's are those of the lone sheet. A crystal's have r²SCAN's shift from spin–orbit coupling, which nothing else has, and a glass's lie in the tails of its bands. No energy has vibrations or temperature.", "known_errors": "Against 10 measured activation energies of H₂'s reaction with dangling bonds and of the H's loss, with zero-point terms, HSE06 was 0.35 eV off on average (16% of their size). That missed our marks, but beat predicting no change between like cases. The others' mean misses were: HISS 0.36 eV (17%), r²SCAN 0.39 eV (18%). At the Si and Ge of a channel, its barriers counted from H₂ in the gas were on average 0.33 eV too low (21%), and its energies to free an H atom 0.48 eV too high (18%). Some of the measured barriers count from H₂ dissolved in the oxide, which could move that first error by 0.1 eV (6%) either way. Those are all in Si, SiGe, SiC or SiO₂, and no other material's, passivant's or step's energy was checked. r²SCAN's anharmonic X–H stretches were on average 2.6% from 12 measured ones, some of them on free surfaces. That failed our check, as it did no better between like cases than predicting no change. Against 10 measured levels of dangling bonds at Si and SiC under SiO₂, HSE06 was 0.58 eV off on average (28% of the gap). That failed our check, as it did no better between like cases than predicting no change. On Si its +1/0 levels were on average 0.31 eV too low (28%), and its 0/−1 levels 0.13 eV too high (12%). On SiC those of a C adatom over a second-layer C, which may not be the measured centre, were 2.01 eV too high (62%). Against 46 measured levels of main-group defects in bulk crystals, placed in the middle of such stacks' channels, HSE06 gave a value for 43, and was 0.13 eV off on average (7% of the gap). That missed our marks, but beat predicting no change between like cases. Against 24 measured levels of transition metals placed likewise, HSE06 was 0.18 eV off on average (13% of the gap). That passed our check. Against 9 measured levels in insulators, which are less surely assigned, HSE06 gave a value for 7, and was 0.54 eV off on average (8% of the insulator's calculated gap), mostly too low. That missed our marks, but beat predicting no change between like cases. Against 36 measured valence offsets at insulators, HSE06 was 0.73 eV off on average (36% of their size), mostly too low. That missed our marks, but beat predicting no change between like cases. HSE06's isotropic hyperfine couplings were a median of 22% from 9 measured ones. That missed our marks, but beat predicting no change between like cases. This stack's HSE06 barrier for holes from GaAs into amorphous HfO₂, as a mean over its interfaces, is 0.92 eV (38%) over the median of 3 laboratories' measurements, which span 0.8 eV. This stack's HSE06 barrier for electrons from the valence edge of GaAs into amorphous HfO₂, as a mean over its interfaces, is 1.04 eV (32%) under one laboratory's measurement. A 4×4 k-mesh moved r²SCAN's formation energies of seven defects by up to 0.03 eV (about 1%) in a stack on Si that is 12 Å wide, and a Si vacancy's by 0.18 eV (about 5%) in one of 11 Å. The search for forms had one round unless the method says two, and it can miss a lower one, above all in a glass. After one round, a harder search put some charge over 0.1 eV lower in r²SCAN in 18 of 70 random defects, by 0.55 eV on average (19% of those formation energies) and up to 1.3. After two, a third round did so in 8 of 50 others, by 0.47 eV on average (23% of those formation energies) and up to 1.0. A state with fewer than two unpaired electrons had our DFT code's light search for lower electronic states, and its standard one lowered none of 180 such states. In 139 defects, VASP's r²SCAN levels on the same structures differed by 0.02 eV on average (0.8% of the first layer's HSE06 gap). In 73 cases drawn at random, a wider search from another seed found a passivated form over 0.1 eV lower in r²SCAN for 21, by up to 3.44 eV (74% of its binding energy). In 69 cases, VASP's r²SCAN binding energy on the same structures differed by 0.03 eV on average (0.5%).", "notes": ["Where a charge has rebonded, that goes into its binding and reaction energies too.", "Bare: At a level outside the gap of GaAs, one of the two charges would in time give its carrier to those bands. It stays at the defect here, since this thin cell's gap is wider or its own atoms hold it.", "With the passivant: In HSE06's charge −2 every held start rebonded, so that the defect left the site at which it was made, or spread into the glass. A level to a charge that stayed includes that rearrangement, which needn't be undone when the carrier returns.", "With the passivant: In HSE06 these atoms have left their sites in the clean stack, by up to 1.7 Å: in charge 0 and −1, O218. The energies and levels of such a charge include that rearrangement.", "With the passivant: In HSE06's charge 0 and −1 the substitute has changed its bonds, so that the defect left the site at which it was made. Such a charge's energies and levels include that rearrangement."], "conventions": "Edges, levels and orbitals count from each functional's own valence edge of GaAs, where that layer comes nearest to the bare defect. A built-in field makes that edge vary with depth, which moves any energy that changes the charge. A binding energy is what it takes to remove the passivant, and a reaction energy is negative where passivation gives energy off. A solid element has its r²SCAN structure, with rVV10 for As, a dense k-mesh, and no spin unless it's Cr, Mn, Fe, Co or Ni. An energy at an edge or at mid-gap has the Fermi level there in GaAs, and each defect in its lowest held charge. Atoms keep their numbers in the clean stack, added ones follow those, and z runs across the layers. Each near atom is at its periodic image nearest the defect, so a bond may cross the cell's edge. An IAO charge is an atom's charge in our DFT code's intrinsic atomic orbitals.", "band_edges_eV": {"HSE06": {"GaAs": {"valence": 0.0, "conduction": 1.25}, "amorphous HfO₂": {"valence": -3.11, "conduction": 2.44}}, "HISS": {"GaAs": {"valence": 0.0, "conduction": 1.62}, "amorphous HfO₂": {"valence": -3.54, "conduction": 2.82}}, "TASK": {"GaAs": {"valence": 0.0, "conduction": 1.56}, "amorphous HfO₂": {"valence": -2.75, "conduction": 2.57}}, "r²SCAN": {"GaAs": {"valence": 0.0, "conduction": 0.85}, "amorphous HfO₂": {"valence": -2.57, "conduction": 1.87}}, "G₀W₀ from HSE06, in the bulk crystal, on HSE06's scale, with no like correction to the defect's levels": {"known_error": "G₀W₀'s edges aren't shown to be better than the hybrids'. It has no vertex terms or vibrations, its gap of Si is 1.41 eV, or 26% over the 1.12 measured at room temperature, and a start from r²SCAN made seven crystals' gaps 6 to 15% narrower.", "GaAs": {"valence": -0.58, "conduction": 0.91}}}, "reaction_energy_at_mid-gap_eV": {"exchanging atoms with O₂ molecules and grey As": {"HSE06": -2.26, "HISS": -2.31, "r²SCAN": -2.44}}, "effect on the gap of GaAs": {"bare, it has a deep level in the gap; with the passivant, it has a deep level in the gap, with a charge that has rebonded": ["HSE06", "HISS", "TASK"], "bare, it has the charge −1 across the gap, as a fixed charge or an ionised acceptor; with the passivant, it has a deep level in the gap, with a charge that has rebonded": ["r²SCAN"]}, "lowest_held_charges_as_the_Fermi_level_rises_through_that_gap": {"bare": {"HSE06": ["0", "−1"], "HISS": ["0", "−1"], "TASK": ["0", "−1"], "r²SCAN": ["−1"]}, "passivated": {"HSE06": ["0", "−2"], "HISS": ["0", "−2"], "TASK": ["0", "−2"], "r²SCAN": ["0", "−2"]}}, "charge_transition_levels_eV": {"bare": {"+1/0": {"HSE06": -0.59, "HISS": -0.61, "TASK": -0.85, "r²SCAN": -0.87}, "0/−1": {"HSE06": 0.12, "HISS": 0.33, "TASK": 0.04, "r²SCAN": -0.07}}, "passivated": {"0/−1, which are never the lowest together in HSE06": {"HSE06": 0.97, "HISS": 1.2, "TASK": 0.76, "r²SCAN": 0.67}, "0/−2": {"HSE06": 0.64, "HISS": 0.9, "TASK": 0.44, "r²SCAN": 0.38}, "−1/−2, which are never the lowest together in HSE06": {"HSE06": 0.3, "HISS": 0.59, "TASK": 0.12, "r²SCAN": 0.08}}}, "agreement_of_the_functionals": {"all_give_the_reaction_with_the_elements_one_sign": true}, "bare_at_mid-gap_in_HSE06": [{"charge": "−1", "net_spin_moment_mu_B": 0, "atoms": [{"atom": "As12", "bonds_angstrom": {"Ga11": 2.421, "Ga10": 2.425, "Ga21": 2.456}, "bond_angles_degrees": [96.4, 103.7, 107.7], "iao_charge": -0.27, "iao_charge_in_the_clean_stack": -0.05}], "largest_move_of_a_host_atom_angstrom": {"within 5 Å": 0.5, "beyond": 0.08}, "localised_orbitals": [{"eV": -0.4, "spin": "both", "filling": 1.0, "share_on_the_near_atoms": 0.51, "largest_shares": {"As12": 0.2, "As9": 0.1, "Ga10": 0.05, "As22": 0.03}}], "included_correction_for_periodic_images_eV": 0.06}], "passivated_in_HSE06": [{"charge": "0", "net_spin_moment_mu_B": 0, "atoms": [{"atom": "O218", "bonds_angstrom": {"Ga11": 1.911, "Ga10": 1.987, "Hf152": 2.169}, "bond_angles_degrees": [100.8, 101.6, 147.2], "iao_charge": -0.77}], "new_bonds_angstrom": {"Ga10–O218": 1.99, "Ga11–O218": 1.91, "Hf152–O218": 2.17}, "largest_move_of_a_host_atom_angstrom": {"within 5 Å": 0.49, "beyond": 0.12}, "included_correction_for_periodic_images_eV": -0.03, "near_atoms_angstrom": {"O218": [0.0, 0.0, 0.0], "Ga11": [-0.14, -1.81, 0.6], "Ga10": [-0.04, 1.93, 0.48], "Hf152": [1.79, -0.11, -1.22], "O108": [1.33, 1.92, -0.82], "O109": [1.12, -2.14, -0.84], "O176": [1.41, -0.09, -3.16], "As23": [1.14, -1.99, 2.66], "As22": [1.12, 2.04, 2.64], "O161": [-2.98, -1.07, -1.77], "Ga15": [2.46, 0.05, 2.85], "As6": [3.77, -0.04, 0.83], "As7": [-1.83, -3.65, 0.4], "As9": [-1.74, 3.83, 0.11], "O155": [3.48, 1.16, -2.07], "O126": [-1.05, -0.43, -4.07], "O194": [3.41, -1.42, -2.22]}}, {"charge": "−1", "net_spin_moment_mu_B": 1, "atoms": [{"atom": "O218", "bonds_angstrom": {"Ga11": 1.908, "Ga10": 1.979, "Hf152": 2.141}, "bond_angles_degrees": [102.6, 103.1, 144.1], "iao_charge": -0.76}, {"atom": "Ga21", "bonds_angstrom": {"As17": 2.468, "As16": 2.472, "As32": 2.482}, "bond_angles_degrees": [105.3, 107.5, 107.7], "iao_charge": -0.01, "iao_charge_in_the_clean_stack": 0.09}], "new_bonds_angstrom": {"Ga10–O218": 1.98, "Ga11–O218": 1.91, "Hf152–O218": 2.14}, "largest_move_of_a_host_atom_angstrom": {"within 5 Å": 0.34, "beyond": 0.09}, "hirshfeld_spins": {"Ga21": 0.44, "As32": 0.08}, "hyperfine_couplings_MHz": [{"atom": "Ga21", "isotope": "Ga-69", "isotropic": 1798.6, "principal_values": [1709.7, 1712.3, 1973.7]}, {"atom": "As32", "isotope": "As-75", "isotropic": 105.1, "principal_values": [80.5, 84.9, 149.9]}, {"atom": "As16", "isotope": "As-75", "isotropic": 77.9, "principal_values": [58.7, 63.0, 112.1]}, {"atom": "As17", "isotope": "As-75", "isotropic": 80.9, "principal_values": [63.3, 67.3, 112.1]}], "localised_orbitals": [{"eV": 0.3, "spin": "up", "filling": 1.0, "share_on_the_near_atoms": 0.48, "largest_shares": {"Ga21": 0.36, "As32": 0.08, "As16": 0.07, "As17": 0.06}}, {"eV": 1.46, "spin": "down", "filling": 0.0, "share_on_the_near_atoms": 0.5, "largest_shares": {"Ga21": 0.31, "As32": 0.06, "As16": 0.05}}], "included_correction_for_periodic_images_eV": 0.04}, {"charge": "−2", "net_spin_moment_mu_B": 0, "atoms": [{"atom": "O218", "bonds_angstrom": {"Ga11": 1.934, "Ga10": 1.976, "Hf152": 2.087}, "bond_angles_degrees": [103.7, 122.8, 123.8], "iao_charge": -0.75}, {"atom": "Ga11", "bonds_angstrom": {"O218": 1.934, "As23": 2.551, "Ga21": 2.568, "As7": 2.614}, "bond_angles_degrees": [99.6, 100.7, 104.1, 109.8, 111.6, 130.1], "iao_charge": 0.35, "iao_charge_in_the_clean_stack": 0.26}, {"atom": "O109", "bonds_angstrom": {"Hf187": 1.927, "Hf152": 1.984}, "bond_angles_degrees": [134.3], "iao_charge": -0.73, "iao_charge_in_the_clean_stack": -0.77}, {"atom": "Hf152", "bonds_angstrom": {"O109": 1.984, "O176": 2.0, "O218": 2.087, "O108": 2.173, "O194": 2.35, "As6": 2.846}, "iao_charge": 1.51, "iao_charge_in_the_clean_stack": 1.51}, {"atom": "O155", "bonds_angstrom": {"Hf127": 2.013, "Hf177": 2.106, "Hf200": 2.257}, "bond_angles_degrees": [90.0, 100.7, 152.2], "iao_charge": -0.78, "iao_charge_in_the_clean_stack": -0.77}], "new_bonds_angstrom": {"Ga10–O218": 1.98, "Ga11–Ga21": 2.57, "Ga11–O218": 1.93, "Hf152–O218": 2.09, "O155–Hf200": 2.26}, "broken_bonds_angstrom": {"Ga11–O109": 3.0, "Hf152–O155": 3.16}, "largest_move_of_a_host_atom_angstrom": {"within 5 Å": 1.02, "beyond": 0.29}, "included_correction_for_periodic_images_eV": 0.16}], "higher_forms_with_the_passivant": {"charge 0": {"r²SCAN": [{"eV_higher": 0.53, "net_spin_moment_mu_B": 0, "new_bonds_angstrom": {"Ga10–O218": 2.07, "Ga11–O218": 1.97, "Ga21–O218": 2.01}}]}}, "charges_tried_and_not_held_with_the_passivant": {"HSE06": {"+1": "a hole lay in the stack's own filled states, wholly or in part"}, "r²SCAN": {"+1": "a hole lay in the stack's own filled states, wholly or in part"}}, "run_times": ["r²SCAN relaxation in our DFT code, 6 runs (216 to 217 atoms): 142 to 659 s each on 16 vCPUs (AMD EPYC, Intel Xeon).", "search of the defect's forms with the learned potential PET-MAD, 2 runs (216 atoms): 240 to 247 s each on 16 vCPUs (AMD EPYC).", "r²SCAN single point with a search for lower states in our DFT code, 4 runs (216 to 217 atoms): 215 to 704 s each on 32 vCPUs (AMD EPYC, Intel Xeon).", "r²SCAN rough single points on the proposed forms in our DFT code, 4 runs (216 atoms): 85 to 370 s each on 16 vCPUs (AMD EPYC, Intel Xeon).", "r²SCAN relaxation in our DFT code, 3 runs (216 atoms): 302 to 661 s each on 32 vCPUs (AMD EPYC, AMD EPYC 9755, Intel Xeon).", "HSE06 relaxation in our DFT code, 4 runs (216 to 217 atoms): 416 to 2,425 s each on 32 vCPUs (AMD EPYC, Intel Xeon).", "HSE06 single point with a search for lower states in our DFT code, 7 runs (216 to 217 atoms): 65 to 84 s each on one H100.", "HISS single point with a search for lower states in our DFT code, 6 runs (216 atoms): 87 to 112 s each on one H100.", "HISS single point with a search for lower states in our DFT code (217 atoms): 97 s on one H200.", "TASK single point with a search for lower states in our DFT code, 6 runs (216 atoms): 19 to 41 s each on one H100.", "TASK single point with a search for lower states in our DFT code (217 atoms): 24 s on one H200.", "r²SCAN relaxation in our DFT code, 11 runs (216 to 217 atoms): 14 to 23 s each on one H100.", "r²SCAN single point with a search for lower states in our DFT code, 3 runs (216 atoms): 19 to 29 s each on one H100.", "HSE06 relaxation in our DFT code, 4 runs (216 atoms): 21 to 46 s each on one H100."]}